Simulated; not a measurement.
{"formula": "Co2Ti3P6TeO24", "space_group": "R3", "property": "relaxed structure and formation energy", "method": {"name": "r²SCAN+U (U = 2.3 eV on Co and 1.4 eV on Ti)", "program": "dft", "known_error": "On oxides and halides with a U in our tests, it missed measured formation enthalpies by 0.03 eV per atom and volumes by 1% on average. Its competing phases and elements may have used any of our builds. Put on one zero, their energies agreed within 0.13 meV per atom in nine of ten, but about one magnetic run in fifty ended in another state."}, "notes": ["A learned potential took the relaxation's first steps, and DFT finished it. No distortion of lower symmetry was looked for, except any that an order of spins or orbitals brings, so the crystal may be unstable against one.", "The values with spin–orbit coupling rest on a further run, with no atom moved and the spins started along c. All the others leave it out.", "The hull is built from a list of measured and predicted phases of these elements, in the same method. Most of those were relaxed by a learned potential and then loosely by DFT, which in a few left the potential's cell as it was.", "The energies of the metals with a U, and of O₂, F₂ and Cl₂, each have a shift that is fitted to measured formation enthalpies.", "A label such as Co1 counts that element's sites, in the structure's order.", "In our tests on oxides, the gap in r²SCAN with a U missed measured ones by 0.5 eV on average, and was about as often too wide as too narrow.", "r²SCAN+U can choose the wrong magnetic order, or give one to a crystal that really has none."], "caution": "Some of these results are doubtful; see the notes after them.", "structure": {"cell": {"a": 8.736, "c": 20.266}, "sites": [["Co", "3a", 0, 0, -0.004], ["Co", "3a", 0, 0, 0.4961], ["Ti", "3a", 0, 0, 0.1301], ["Ti", "3a", 0, 0, 0.3445], ["Ti", "3a", 0, 0, 0.6374], ["P", "9b", -0.0004, 0.704, 0.2381], ["P", "9b", 0.0292, 0.3546, 0.4102], ["Te", "3a", 0, 0, 0.8413], ["O", "9b", -0.0034, 0.1636, 0.4108], ["O", "9b", 0.0006, 0.8105, 0.2982], ["O", "9b", 0.0221, 0.8391, 0.9139], ["O", "9b", 0.098, 0.4204, 0.4797], ["O", "9b", 0.131, 0.6678, 0.8421], ["O", "9b", 0.1563, 0.4665, 0.3565], ["O", "9b", 0.1624, 0.4822, 0.7309], ["O", "9b", 0.1592, 0.6752, 0.2368]], "relaxed_in": "r²SCAN+U (U = 2.3 eV on Co and 1.4 eV on Ti)", "before_relaxation": {"source": "a calculated one from the Alexandria database", "space_group": "R3", "cell": {"a": 8.79, "c": 20.961}, "sites": [["Co", "3a", 0, 0, 0], ["Co", "3a", 0, 0, 0.4945], ["Ti", "3a", 0, 0, 0.1301], ["Ti", "3a", 0, 0, 0.3472], ["Ti", "3a", 0, 0, 0.6307], ["P", "9b", 0.006, 0.7164, 0.2404], ["P", "9b", 0.0377, 0.3677, 0.4052], ["Te", "3a", 0, 0, 0.8488], ["O", "9b", 0.0091, 0.1786, 0.4084], ["O", "9b", 0.0225, 0.8289, 0.2989], ["O", "9b", 0.0301, 0.8293, 0.9193], ["O", "9b", 0.127, 0.4509, 0.4694], ["O", "9b", 0.143, 0.6698, 0.8457], ["O", "9b", 0.1481, 0.4772, 0.3484], ["O", "9b", 0.1663, 0.4782, 0.7344], ["O", "9b", 0.1675, 0.6887, 0.235]]}}, "values": {"formation_energy_eV_per_atom": -2.426, "energy_above_hull_meV_per_atom": 92, "band_gap_eV": 0.9, "gap_is_direct": true, "least_direct_gap_eV": 0.9, "density_g_per_cm3": 3.57, "volume_Å3_per_atom": 12.4, "magnetic_order": "ferrimagnetic", "kind_of_order_is_decided_in_this_method": false, "net_moment_μB_per_formula_unit": 4.0, "formation_energy_with_spin_orbit_eV_per_atom": -2.424, "band_gap_with_spin_orbit_eV": 0.9, "dimensions_of_bonding": 3, "is_polar": true, "nearest_neighbours_Å": {"P–O": 1.51, "Ti–O": 1.9, "Co–O": 2.08, "Te–O": 2.11}, "neighbours": {"Co1": "6 O (3 at 2.08 and 3 at 2.25 Å) [CoO₆ octahedron, angles 71 to 105°]", "Co2": "6 O (3 at 2.17 and 3 at 2.25 Å)", "Ti1 and Ti3": "6 O at 1.97 to 2.07 Å [TiO₆ octahedron, angles 81 to 101°]", "Ti2": "6 O (3 at 1.90 and 3 at 1.97 Å) [TiO₆ octahedron, angles 79 to 98°]", "P1 and P2": "4 O at 1.51 to 1.59 Å", "Te": "6 O (3 at 2.11 and 3 at 2.18 Å)", "O1, O7 and O8": "1 P at 1.54 to 1.55 Å, 1 Ti at 1.97 to 2.07 Å and 1 Co at 2.08 to 2.25 Å", "O2, O5 and O6": "1 P at 1.51 to 1.53 Å and 1 Ti at 1.90 to 2.00 Å (P–O–Ti 150 to 164°)", "O3": "1 P at 1.59 Å, 1 Te at 2.11 Å and 1 Co at 2.25 Å", "O4": "1 P at 1.53 Å and 1 Te at 2.18 Å (P–O–Te 128°)"}, "shortest_distances_of_other_pairs_Å": {"Co–Ti": 2.72}, "lowest_mixture_of_other_formulas": [{"formula": "CoTi4(PO4)6", "space_group": "R-3", "share_of_atoms": 0.486, "formation_energy_eV_per_atom": -2.745, "structure_is_from": "the Materials Project"}, {"formula": "TiP2O7", "space_group": "P2_1/c", "share_of_atoms": 0.278, "formation_energy_eV_per_atom": -2.761, "structure_is_by_analogy": true}, {"formula": "Co3(PO4)2", "space_group": "P2_1/c", "share_of_atoms": 0.181, "formation_energy_eV_per_atom": -2.041, "structure_is_from": "the Materials Project"}, {"formula": "TeO2", "space_group": "P4_32_12", "share_of_atoms": 0.042, "formation_energy_eV_per_atom": -1.155, "structure_is_from": "the Materials Project"}, {"formula": "Te", "share_of_atoms": 0.014}], "energy_above_that_mixture_meV_per_atom": 92}, "notes_on_the_results": {"notes": ["Through its 6 O, Co1 shares faces with 1 Ti and 1 Te, and corners with 6 P. Through its 6 O, Co2 shares faces with 2 Ti, and corners with 6 P. Through its 6 O, each Ti shares a face with 1 Co, and corners with 6 P. Through its 4 O, each P shares corners with 2 Co, 3 Ti and 1 Te. Through its 6 O, Te shares a face with 1 Co, and corners with 6 P.", "The formation energy is relative to Co's fitted energy, Ti's fitted energy, black P (measured enthalpies usually start from red P or else from white P, which lies higher), trigonal Te and O₂'s fitted energy.", "No other structure of this formula was found to lie lower.", "The magnetic order is undecided, since the lowest states are too close to rank with confidence.", "Occupations of the d shells' natural orbitals, out of 1 for each spin, with U = 2.3 eV on Co and 1.4 eV on Ti: Co1, majority 1.00 × 2, 0.99 × 3 and minority 1.00 × 2, 0.16, 0.07 × 2; Co2, majority 1.00 × 5 and minority 1.00 × 2, 0.16, 0.07 × 2; Ti1, majority 0.85, 0.22 × 2, 0.11 × 2 and minority 0.20 × 2, 0.10 × 2, 0.07; Ti2, majority 0.27 × 2, 0.17 × 2, 0.16 and minority 0.27 × 2, 0.17 × 2, 0.14. Other sites are left out.", "The electrons with a U may settle in several states, and this is the lowest that a search found in this cell.", "The band gap is direct, at the zone-boundary point k = (0, 0, 1.5). Both edges of the gap belong to the minority spin. Here k is in the reciprocal axes of the conventional cell."]}, "run_times": {"relaxation_and_ground_state": ["The learned potential PET-OMat, first guess at the structure, which DFT may not use (36 atoms): 11 s on 4 vCPUs (AMD EPYC).", "r²SCAN+U single point, 2 runs (36 atoms): 54 s (3×3×3 k-mesh, spin-polarised) and 84 s (50 k-points, light settings) on 16 vCPUs (AMD EPYC).", "r²SCAN+U search for the lowest filling of the orbitals, 2 runs (36 atoms, 9 k-points, spin-polarised, light settings): 54 s to 3.5 min each on 4 vCPUs (AMD EPYC).", "r²SCAN+U single point, 17 runs (spin-polarised): from 12 s (36 atoms, 3×3×3 k-mesh) to 3.6 min (72 atoms, 48 k-points) on 16 vCPUs (AMD EPYC), summing to 17 min.", "r²SCAN+U single point, 2 runs (36 atoms, 16 k-points, spin-polarised, light settings): 24 to 29 s each on 4 vCPUs (AMD EPYC).", "r²SCAN+U relaxation, 2 runs (36 atoms, 50 k-points, spin-polarised): 66 s (10 steps) and 90 s (15 steps) on 16 vCPUs (AMD EPYC).", "r²SCAN+U single point with band energies, 3 runs (36 atoms, spin-polarised): from 29 s (3×3×3 k-mesh, bands at 13 k-points) to 92 s (98 k-points, bands at 71 k-points) on 16 vCPUs (AMD EPYC), summing to 3.2 min.", "r²SCAN+U+SOC single point with band energies (36 atoms, 3×3×3 k-mesh, bands at 13 k-points): 58 s on 16 vCPUs (AMD EPYC).", "Together these used 7.3 vCPU-hours."]}}